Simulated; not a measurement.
{"formula": "Fr2AgScBr6", "space_group": "Fm-3m", "property": "refractive index and optical absorption", "method": {"name": "r²SCAN+rVV10 by independent particles, moved to HSE06's gap, without excitons, local fields, phonons or spin–orbit coupling", "program": "dft", "known_error": "In our tests on 54 crystals with direct gaps over 1.2 eV, it missed the refractive index measured below the gap by 3% on average, while Abbe numbers were about a quarter too high, and absorption near the edge was often only half the measured."}, "notes": ["The onsets rest on HSE06's gap, which is too narrow in such halides, and leave out excitons, which lower a real edge and so take back part of that error. In our tests on five, that gap lay from 1.5 eV under the measured edge of absorption to 0.3 above it.", "The remaining notes are on the crystal's structure and ground state.", "Nearly all the compounds of Fr from which the hull is built are copies of like elements' compounds, so a missing competing phase is likelier than usual.", "r²SCAN+rVV10 puts Cu's and Ag's filled d levels too high, so such a compound's gap is typically 1 to 2 eV too narrow, and can close."], "caution": "Some of these results are doubtful; see the notes after them.", "structure": {"cell": {"a": 10.96}, "sites": [["Fr", "8c", 0.25, 0.25, 0.25], ["Ag", "4a", 0, 0, 0], ["Sc", "4b", 0.5, 0.5, 0.5], ["Br", "24e", 0.2583, 0, 0]], "relaxed_in": "r²SCAN+rVV10", "starting_structure": "a guess, made by putting other elements into another crystal's structure, with its cell estimated from like compounds, by learned potentials and a fit to DFT's volumes"}, "values": {"refractive_index_at_long_wavelengths": 1.92, "electronic_permittivity": 3.68, "refractive_index_at_589_nm": 1.97, "abbe_number": 24, "onset_of_direct_absorption_at_1_per_μm_eV": 4.31, "onset_above_band_gap_eV": 0.19, "onset_of_direct_absorption_at_10_per_μm_eV": 4.38, "direct_absorption_at_589_nm_per_μm": 0, "efficiency_of_an_ideal_solar_cell_0.5_μm_thick_by_direct_absorption_percent": 0.0}, "ground_state": {"method": "r²SCAN+rVV10", "program": "dft", "energy_above_hull_meV_per_atom": 0, "magnetic_order": "none"}, "notes_on_the_results": {"notes": ["Every transition is moved up by 1.08 eV, which makes the least direct gap 4.31 eV, as in HSE06. The band gap in HSE06 is 4.12 eV, and without phonons nothing is absorbed between the two.", "The transition across r²SCAN+rVV10's least direct gap, at L, is weak: its Kane energy 2|p|²/m is 0.57 eV, as a mean over polarisations. That is summed over the 2 transitions within about 0.03 eV of the lowest. The first transition at that point whose mean Kane energy is 1 eV or more lies 0.98 eV higher. But absorption is strong just above that gap, so the transition across the least direct gap doesn't describe the edge.", "Up to 11 eV, the mean ε₂, smoothed by 0.1 eV, has peaks of 1.3 at 4.5 eV, 7.1 at 5.5 eV, 4.4 at 9.0 eV and 4.0 at 10.0 eV.", "Spin–orbit coupling, which is left out, narrows the least direct gap by 0.14 eV, and may move the onsets by as much."]}, "run_times": {"this_property": ["HSE06 single point with band energies (10 atoms, 16 k-points, bands at 2 k-points): 20 s on 16 vCPUs (Intel Xeon).", "r²SCAN+rVV10 single point with independent-particle optics, 2 runs (10 atoms, 4×4×4 k-mesh): 42 s (1 k-point for the optics, 29 empty bands) and 3.5 min (62 empty bands, k·p interpolation between the k-points) on 4 vCPUs (Intel Xeon).", "Together these used 22 vCPU-minutes."]}}